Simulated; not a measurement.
{"formula": "NaSrSb", "space_group": "P-62m", "property": "band gap", "method": {"name": "HSE06, without phonons or spin–orbit coupling, but for the values that name the coupling", "program": "dft", "known_error": "In our tests on 150 semiconductors to which it gave 1 to 4 eV, HSE06 missed the measured gap by 0.3 eV on average, and was up to about 1 eV too narrow in ionic ones."}, "notes": ["The change that spin–orbit coupling makes to the gap is from HSE06 made self-consistent with it.", "In our tests on 16 gaps under 4 eV, HSE06 with the coupling was 0.2 eV narrower than measured on average, and it can be 1 eV narrower in an ionic crystal."], "values": {"band_gap_eV": 1.58, "gap_type": "direct", "valence_top_at": "Γ", "conduction_bottom_at": "Γ", "least_direct_gap_eV": 1.58, "band_gap_with_spin_orbit_eV": 1.43, "least_direct_gap_with_spin_orbit_eV": 1.43}, "structure": {"cell": {"a": 8.21, "c": 4.85}, "sites": [["Na", "3f", 0.241, 0, 0], ["Sr", "3g", 0.5819, 0, 0.5], ["Sb", "1b", 0, 0, 0.5], ["Sb", "2c", "1/3", "2/3", 0]], "relaxed_in": "r²SCAN+rVV10", "starting_structure": "a calculated one, made by putting other elements into a structure from the Materials Project or the Crystallography Open Database and relaxing it with the learned potential PET-OMat"}, "ground_state": {"method": "r²SCAN+rVV10", "program": "dft", "energy_above_hull_meV_per_atom": 0, "band_gap_eV": 1.41, "band_gap_with_spin_orbit_eV": 1.28, "magnetic_order": "none"}, "run_times": {"this_property": ["HSE06 single point with band energies (9 atoms, 96 k-points, bands at 2 k-points): 24 s on 16 vCPUs (AMD EPYC).", "HSE06 single point (9 atoms, 16 k-points): 10 s on 16 vCPUs (Intel Xeon).", "HSE06+SOC single point (9 atoms, 16 k-points): 57 s on 16 vCPUs (Intel Xeon).", "Together these used 24 vCPU-minutes."]}}